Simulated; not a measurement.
{"formula": "YOF", "space_group": "Pbca", "property": "relaxed structure and formation energy", "method": {"name": "r²SCAN", "program": "dft", "known_error": "On oxides and halides in our tests, it missed measured formation enthalpies by 0.07 eV per atom and volumes by 1% on average. Its competing phases and elements may have used any of our builds. Put on one zero, their energies agreed within 0.13 meV per atom in nine of ten, but about one magnetic run in fifty ended in another state."}, "notes": ["A learned potential took the relaxation's first steps, and DFT finished it. No distortion of lower symmetry was looked for, except any that an order of spins or orbitals brings, so the crystal may be unstable against one.", "The hull is built from a list of measured and predicted phases of these elements, in the same method. Most of those were relaxed by a learned potential and then loosely by DFT, which in a few left the potential's cell as it was.", "In our tests the cohesive energies of 22 transition metals missed by 0.4 eV per atom on average, and a compound carries its elements' errors in proportion.", "A label such as Y1 counts that element's sites, in the structure's order.", "The formation energy is relative to hcp Y (ferromagnetic in r²SCAN, unlike the real metal; the moments lower that metal by about 40 meV per Y atom), O₂ molecules and F₂ molecules.", "The gap in r²SCAN is typically 20 to 30% too narrow, by our tests."], "values": {"formation_energy_eV_per_atom": -4.186, "energy_above_hull_meV_per_atom": 23, "cohesive_energy_eV_per_atom": 6.8, "band_gap_eV": 5.48, "gap_is_direct": true, "least_direct_gap_eV": 5.48, "density_g_per_cm3": 5.22, "volume_Å3_per_atom": 13.13, "magnetic_order": "none", "dimensions_of_bonding": 3, "is_polar": false, "nearest_neighbours_Å": {"Y–O": 2.24, "Y–F": 2.35}, "neighbours": {"Y1": "4 O (2 at 2.24, 1 at 2.27 and 1 at 2.32 Å) and 4 F at 2.36 to 2.48 Å [YO₄F₄ cube]", "Y2": "4 O (2 at 2.25, 1 at 2.29 and 1 at 2.34 Å) and 4 F at 2.35 to 2.45 Å [YO₄F₄ cube]", "O1": "4 Y at 2.24 to 2.34 Å", "O2": "4 Y at 2.24 to 2.29 Å", "F1": "4 Y at 2.35 to 2.48 Å", "F2": "4 Y at 2.40 to 2.47 Å"}, "shortest_distances_of_other_pairs_Å": {"Y–Y": 3.51}, "lowest_mixture_of_other_formulas": [{"formula": "Y7O6F9", "space_group": "C2", "share_of_atoms": 0.815, "formation_energy_eV_per_atom": -4.252, "structure_is_from": "the Materials Project"}, {"formula": "Y2O3", "space_group": "Ia-3", "share_of_atoms": 0.185, "formation_energy_eV_per_atom": -3.871, "structure_is_from": "the Materials Project"}], "energy_above_that_mixture_meV_per_atom": -4}, "measured": ["Measured on YOF (R-3m): band gap 7.2 eV (powder).", "Measured on YOF (phase not stated): density 5.18 g/cm³.", "Measured on YOF (R-3m): formation enthalpy -1235 kJ/mol (powder, 298 K, oxide melt drop solution calorimetry).", "Measured on YOF (R-3m): volume 13.10 Å³/atom (diffraction)."], "structure": {"cell": {"a": 5.427, "b": 10.813, "c": 10.738}, "sites": [["Y", "8c", 0.2115, 0.0139, 0.1257], ["Y", "8c", 0.2407, 0.2367, 0.3758], ["O", "8c", 0.0078, 0.6321, 0.5048], ["O", "8c", 0.019, 0.625, 0.2419], ["F", "8c", 0.0084, 0.6161, 0.9922], ["F", "8c", 0.0118, 0.1253, 0.742]], "relaxed_in": "r²SCAN", "before_relaxation": {"source": "a calculated one from the Open Quantum Materials Database", "space_group": "Pbca", "cell": {"a": 5.409, "b": 10.773, "c": 10.699}, "sites": [["Y", "8c", 0.2109, 0.0141, 0.1258], ["Y", "8c", 0.2414, 0.2373, 0.3761], ["O", "8c", 0.0081, 0.6322, 0.5053], ["O", "8c", 0.0187, 0.6257, 0.2418], ["F", "8c", 0.0082, 0.6158, 0.9917], ["F", "8c", 0.0149, 0.1247, 0.742]]}}, "notes_on_the_results": {"notes": ["Through its 4 O and 4 F, each Y shares edges with 12 Y.", "The crystal lies 23 meV per atom above another structure of this formula, a measured one (COD 2106385) in space group R-3m. That structure has a formation energy of −4.209 eV per atom and 13.1 Å³ per atom, and is listed with 6 atoms in its primitive cell. On its own mesh of k-points, that structure's gap is 5.6 eV in r²SCAN.", "No moments survive from a start with parallel spins.", "The band gap is direct, at Γ. The valence bands are as high at the zone-boundary point k = (0, 0.5, 0), to within 0.01 eV. Here k is in the reciprocal axes of the conventional cell."]}, "run_times": {"relaxation_and_ground_state": ["The learned potential PET-MAD, first guess at the structure, which DFT may not use (48 atoms): 21 s on 4 vCPUs (AMD EPYC).", "r²SCAN single point, 2 runs (48 atoms): 23 s (24 k-points, spin-polarised) and 23 s (72 k-points) on 16 vCPUs (AMD EPYC).", "r²SCAN relaxation (48 atoms, 24 k-points, 5 steps): 17 s on 16 vCPUs (AMD EPYC).", "r²SCAN single point with band energies, 2 runs (48 atoms, 24 k-points): 17 s (bands at 11 k-points) and 33 s (bands at 55 k-points) on 16 vCPUs (AMD EPYC).", "Together these used 32 vCPU-minutes."]}}